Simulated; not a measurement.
{"formula": "Ni6IrCu2", "space_group": "C2/m", "property": "electric field gradients and quadrupole couplings", "method": {"name": "r²SCAN", "program": "dft", "known_error": "In our tests on 74 crystals, none a known magnet or with a U, 83 quadrupole couplings lay typically 10% from the measured ones, but small ones can be far off, and in four salts with nearly degenerate d orbitals Fe's Mössbauer splittings were mostly 1.6 to 3 times too large."}, "notes": ["Spin–orbit coupling is left out, which can move the gradients at and beside Ir. In our tests it moved some heavy elements' by next to nothing, and Bi's in Bi₂Se₃ by over half.", "The gradients are those of the magnetic state, whose order, uneven filling of the orbitals or slight distortion can give a site a gradient or an asymmetry that the structure's symmetry forbids.", "The remaining notes are on the crystal's structure and ground state.", "r²SCAN can give a metal moments that are too large, or that the real one lacks, and can choose the wrong order."], "caution": "Some of these results are doubtful; see the notes after them.", "values": {"sites": null}, "structure": {"cell": {"a": 8.27, "b": 2.509, "c": 9.953, "beta": 94.91}, "sites": [["Ni", "4i", 0.1329, 0, 0.4345], ["Ni", "4i", 0.2839, 0, 0.1115], ["Ni", "4i", 0.4314, 0, 0.7779], ["Ir", "2a", 0, 0, 0], ["Cu", "4i", 0.1491, 0, 0.6742]], "relaxed_in": "r²SCAN", "starting_structure": "a calculated one from the Alexandria database"}, "ground_state": {"method": "r²SCAN", "program": "dft", "energy_above_hull_meV_per_atom": 119, "magnetic_order": "ferromagnetic"}, "notes_on_the_results": {"notes": ["The gradients are for atoms at rest. Vzz is the tensor's principal value of largest size, in 10²¹ V/m², and η its asymmetry. C_Q is the size of eQVzz/h, for ¹⁹¹Ir, which has spin 3/2 and Q = +816 mb (Stone, IAEA, INDC(NDS)-0833, 2021). A site's number counts its element's sites in the structure's order. None is given as a value, since a gradient at Ir didn't settle.", "The gradient at Ir didn't settle, since its Vzz of about −1.37 changes by 0.49 on a coarser mesh of k-points.", "Vzz at other sites: Ni1 +0.56, Ni2 +1.77, Ni3 −2.10, Cu −0.95.", "At another element's site that isn't called unsure, a coarser mesh of k-points may change the gradient by up to a quarter, or by 0.04 × 10²¹ V/m² where it is small."]}, "run_times": {"this_property": ["r²SCAN single point with electric field gradients (9 atoms, 4,050 k-points, spin-polarised, 800 eV cutoff): 4.0 min on 32 vCPUs (AMD EPYC).", "r²SCAN single point with electric field gradients (9 atoms, 1,800 k-points, spin-polarised, 800 eV cutoff): 7.5 min on 16 vCPUs (Intel Xeon).", "Together these used 4.1 vCPU-hours."]}}